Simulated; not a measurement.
{"formula": "BaAg2Sn", "space_group": "R-3m", "property": "band gap", "method": {"name": "HSE06, without phonons or spin–orbit coupling", "program": "dft", "known_error": "In our tests HSE06 closed several narrow gaps, of up to 0.3 eV, and an optical one of 0.75 eV. A zero can also be false where the real crystal has a lower symmetry."}, "values": {"band_gap_eV": 0.0, "band_gap_with_spin_orbit_eV": null}, "structure": {"cell": {"a": 4.847, "c": 16.863}, "sites": [["Ba", "3a", 0, 0, 0], ["Ag", "6c", 0, 0, 0.199], ["Sn", "3b", 0, 0, 0.5]], "relaxed_in": "r²SCAN", "starting_structure": "a calculated one from the Alexandria database"}, "ground_state": {"method": "r²SCAN", "program": "dft", "energy_above_hull_meV_per_atom": 78, "band_gap_eV": 0.0, "band_gap_with_spin_orbit_eV": 0.0, "magnetic_order": "none"}, "notes_on_the_results": {"notes": ["HSE06 with spin–orbit coupling wasn't run, since so plain a metal would have no gap with it either.", "The remaining notes are on the crystal's structure and ground state.", "Another structure of this formula, one from Alexandria in space group Pnma, lies 17 meV per atom below the crystal."]}, "run_times": {"this_property": ["HSE06 single point with band energies (4 atoms, 196 k-points, bands at 4 k-points): 17 s on 16 vCPUs (AMD EPYC)."]}}